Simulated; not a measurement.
{"formula": "PbPu2O6", "space_group": "C2/m", "property": "magnetic ground state among collinear orders", "method": {"name": "r²SCAN", "program": "dft", "known_error": "On compounds of Ce, Yb and the actinides in our tests, it told rightly whether a magnet has a net moment or is an antiferromagnet in 29 of 41, and gave moments to 30 of 43 that have no magnetic order."}, "notes": ["The moments are spins alone, and a site's is that within a sphere whose radius is about 0.4 of its atom's shortest bond.", "A label such as O1 counts that element's sites, in the structure's order.", "The values with spin–orbit coupling rest on a further run, with no atom moved and the spins started along c. All the others leave it out. A small change in an actinide's spin doesn't show that the coupling matters little.", "A partly filled 5f shell has several states in r²SCAN, and a calculation can end in one that is up to 0.1 eV per atom above the lowest, with another gap and another ranking of the magnetic orders.", "The moments on plutonium are the spins alone, without the orbital moment, which opposes the spin and is usually as large or larger. The real moments on plutonium, and their order, may be quite different, or they may vanish.", "r²SCAN puts the filled 5f levels of plutonium too high and the empty ones too low, so the real gap may be much wider than r²SCAN's, as it was by 1.5 to 2 eV in our tests of three dioxides."], "caution": "Some of these results are doubtful; see the notes after them.", "values": {"magnetic_order": "antiferromagnetic", "kind_of_order_is_decided_in_this_method": true, "net_moment_μB_per_formula_unit": 0.0, "site_moments_μB": {"Pu": [2.58, -2.58], "O1": [0.12, -0.12], "O3": [0.16, -0.16]}, "with_spin_orbit": {"sizes_of_spin_moments_μB": {"Pu": 2.42, "O": {"from": 0.02, "to": 0.14}}}, "without_it_on_the_same_k_points": {"sizes_of_spin_moments_μB": {"Pu": 2.58, "O": {"from": 0.02, "to": 0.16}}}, "list_of_orders": [{"order": "the ground state's order (spins opposed in none of the Pu–Pu pairs at 3.48 Å, all at 3.63 Å, none at 4.32 Å and all at 6.34 Å)", "energy_meV_per_magnetic_atom": -18.6}, {"order": "spins opposed in all of the Pu–Pu pairs at 3.48 Å, all at 3.63 Å, none at 4.32 Å and all at 6.34 Å", "energy_meV_per_magnetic_atom": -16.1}, {"order": "spins opposed in none of the Pu–Pu pairs at 3.48 Å, half at 3.63 Å, all at 4.32 Å and all at 6.34 Å", "energy_meV_per_magnetic_atom": -15.1}, {"order": "spins opposed in none of the Pu–Pu pairs at 3.48 Å, half at 3.63 Å, all at 4.32 Å and none at 6.34 Å", "energy_meV_per_magnetic_atom": -14.8}, {"order": "parallel spins", "energy_meV_per_magnetic_atom": 0}]}, "structure": {"cell": {"a": 11.691, "b": 4.314, "c": 7.696, "beta": 125.82}, "sites": [["Pb", "2a", 0, 0, 0], ["Pu", "4i", 0.1775, 0, 0.6027], ["O", "4i", 0.0073, 0, 0.6773], ["O", "4i", 0.2756, 0, 0.4138], ["O", "4i", 0.3457, 0, 0.8836]], "relaxed_in": "r²SCAN", "starting_structure": "a calculated one from the Alexandria database"}, "ground_state": {"method": "r²SCAN", "program": "dft", "energy_above_hull_meV_per_atom": 117}, "notes_on_the_results": {"notes": ["By their coarse meshes of k-points, the list's energies can be several meV off.", "Spins are parallel out to 3.47 Å, and opposed in all of the Pu–Pu pairs at 3.63 Å and in none at 4.31 Å. The pairs that O bridges at over 140° are Pu–O–Pu at 4.31 Å (147°), all parallel.", "This is the lowest state found from 13 collinear starts. The list's distances and energies, per Pu, are from rougher runs with fewer k-points, on the structure relaxed from parallel spins. With the two compared states relaxed and with the full k-points, this state lies 7.9 meV per Pu below parallel spins. The list leaves out further states, from −12.8 up."]}}